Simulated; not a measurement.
{"formula": "BiU3O4", "space_group": "P4/mmm", "property": "band gap", "method": {"name": "HSE06, without phonons or spin–orbit coupling", "program": "dft", "known_error": "In our tests HSE06 left no gap in two magnets that are measured to have one of about 1 eV or more."}, "notes": ["The calculation keeps the crystal's symmetry, so it could miss a gap that needs orbitals or charges to order, or atoms to pair.", "The remaining notes are on the crystal's structure and ground state.", "An order of f orbitals can distort a crystal far more here than it really does.", "r²SCAN+U can choose the wrong magnetic order, or give one to a crystal that really has none."], "caution": "The crystal's structure or ground state is in some doubt; see the notes after the results.", "structure": {"cell": {"a": 3.949, "c": 9.413}, "sites": [["Bi", "1a", 0, 0, 0], ["U", "1b", 0, 0, 0.5], ["U", "2h", 0.5, 0.5, 0.2233], ["O", "4i", 0, 0.5, 0.3544]], "relaxed_in": "r²SCAN+U (U = 1 eV on uranium)", "starting_structure": "a guess, made by putting other elements into another crystal's structure, and relaxing or resizing it with learned potentials"}, "values": {"band_gap_eV": 0.0, "sizes_of_the_largest_moments_within_atomic_spheres_μB": {"U": 2.15, "Bi": 0.14}}, "ground_state": {"method": "r²SCAN+U", "program": "dft", "energy_above_hull_meV_per_atom": 4, "band_gap_eV": 0.0, "band_gap_with_spin_orbit_eV": 0.0, "magnetic_order": "ferromagnetic"}, "notes_on_the_results": {"notes": ["Neither spin has a gap at the Fermi level in HSE06.", "The remaining notes are on the crystal's structure and ground state.", "The search of magnetic orders also led to another form, with space group C2/m and 18.35 Å³ per atom, which is 5 meV per atom lower, and which the energy above the hull doesn't count.", "The ground state's moments on uranium are the spins alone, without the orbital moments that spin–orbit coupling brings. The real moments on uranium, and their order, may be quite different, and in many such metals they vanish.", "An order of the f orbitals strains the crystal by up to 2.0% and shifts atoms by up to 0.04 Å, which is averaged out in the structure that is given.", "The crystal comes out as a metal with its U, which suits insulators: a U favours moments, and an order of charges or orbitals that would open a gap can be missed.", "Spin–orbit coupling takes the ground state's density of states at the Fermi level from 0.37 to 0.46 per eV per atom."]}, "run_times": {"this_property": ["HSE06 single point with band energies (8 atoms, 120 k-points, bands at 13 k-points, spin-polarised): 18 min on 16 vCPUs (AMD EPYC).", "PBEsol+U single point, with its SCF unconverged (8 atoms, 16 k-points, spin-polarised): 22 s on 4 vCPUs (AMD EPYC).", "PBEsol+U single point, 3 runs (8 atoms, 16 k-points, spin-polarised): 8 to 88 s each on 4 vCPUs (AMD EPYC), summing to 2.2 min.", "PBEsol+U search for the lowest filling of the orbitals (8 atoms, 16 k-points, spin-polarised, light settings): 2.5 min on 4 vCPUs (AMD EPYC).", "HSE06 single point with band energies, with its SCF unconverged, 6 runs (8 atoms, 120 k-points, bands at 13 k-points, spin-polarised): 2.2 to 5.8 min each on 16 vCPUs (Intel Xeon), summing to 23 min.", "Together these used 11 vCPU-hours."]}}